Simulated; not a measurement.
{"series": "The ions of Ti(NCO)₄₋ₙ(OMe)ₙ, in the gas", "what_changes": "the number of NCO ligands that OMe replaces, n", "about": "These values are gathered from the members' own records, and the series may have further members that aren't given here. A pair of members is compared in the methods that have both. The methods disagree on it if two put it in opposite orders, each by more than any stated margin, and it's otherwise too close to tell if one is within that margin. Signs are counted likewise. A percentage is null where the mean size is within the margin. Agreement between methods doesn't show that they're right.", "quantities": [{"quantity": "the vertical ionisation energy, in eV", "methods_and_checks": ["Single points in PySCF, in a triple-zeta basis with diffuse functions (quadruple zeta for CCSD(T)), on ωB97X-D3(BJ) structures, with a shared spin–orbit shift and, unless the value is vertical, zero-point energy. A member may never have been made. The check that follows covers only the members that are marked as within it. On 24 measured vertical ionisation energies of transition metals' compounds (d⁰ and d¹⁰ halides and oxides, metallocenes and two carbonyls), ωB97M-V is off by a mean of 0.22 eV (2.3%), which passes the limit of 5% that was set beforehand, as do its trends."], "members": [{"member": "Ti(NCO)4", "ωB97M-V": 11.02, "PBE0-D3(BJ)": 10.57, "r²SCAN-D4": 10.13, "B2GP-PLYP-D3(BJ)": 10.8}, {"member": "Ti(NCO)(OMe)3", "ωB97M-V": 10.0, "PBE0-D3(BJ)": 9.6, "r²SCAN-D4": 9.2, "B2GP-PLYP-D3(BJ)": 10.01}, {"member": "Ti(OMe)4", "ωB97M-V": 9.78, "PBE0-D3(BJ)": 9.29, "r²SCAN-D4": 8.82, "B2GP-PLYP-D3(BJ)": 9.72, "CCSD(T)": 9.82}], "agreement": {"margin": 0.05, "all methods": {"on_each_member's_sign": {"agree": 3, "disagree": 0}, "on_each_pair's_order": {"agree": 3, "disagree": 0}}, "PBE0-D3(BJ) against ωB97M-V": {"on_each_member's_sign": {"agree": 3, "disagree": 0}, "on_each_pair's_order": {"agree": 3, "disagree": 0}, "mean_difference": -0.447, "mean_absolute_difference_as_percent_of_the_mean_size": 4.4, "mean_absolute_difference_in_changes_between_members_as_percent_of_their_mean_size": 7.3}, "r²SCAN-D4 against ωB97M-V": {"on_each_member's_sign": {"agree": 3, "disagree": 0}, "on_each_pair's_order": {"agree": 3, "disagree": 0}, "mean_difference": -0.883, "mean_absolute_difference_as_percent_of_the_mean_size": 8.6, "mean_absolute_difference_in_changes_between_members_as_percent_of_their_mean_size": 12.9}, "B2GP-PLYP-D3(BJ) against ωB97M-V": {"on_each_member's_sign": {"agree": 3, "disagree": 0}, "on_each_pair's_order": {"agree": 3, "disagree": 0}, "mean_difference": -0.09, "mean_absolute_difference_as_percent_of_the_mean_size": 0.9, "mean_absolute_difference_in_changes_between_members_as_percent_of_their_mean_size": 18.5}}}, {"quantity": "the adiabatic ionisation energy, in eV", "methods_and_checks": ["Single points in PySCF, in a triple-zeta basis with diffuse functions (quadruple zeta for CCSD(T)), on ωB97X-D3(BJ) structures, with a shared spin–orbit shift and, unless the value is vertical, zero-point energy. A member may never have been made. Each ion has the lowest form that any start reached. Other isomers weren't searched for, and may lie lower. The check that follows covers only the members that are marked as within it. On 23 measured adiabatic ionisation energies of transition metals' compounds (small oxides, carbonyls, Cp compounds and three monofluorides), ωB97M-V is off by a mean of 0.22 eV (2.9%), which passes the limit of 5% that was set beforehand, as do its trends."], "members": [{"member": "Ti(NCO)4", "note": "In r²SCAN-D4 the adiabatic ionisation energy is above the vertical one, by up to 0.16 eV in electronic energy, which a method's own lowest structures and states couldn't give. These are single points on ωB97X-D3(BJ)'s, so at least one of the two values is poor there.", "ωB97M-V": 10.59, "PBE0-D3(BJ)": 10.46, "r²SCAN-D4": 10.25, "B2GP-PLYP-D3(BJ)": 10.65}, {"member": "Ti(NCO)(OMe)3", "ωB97M-V": 9.35, "PBE0-D3(BJ)": 9.18, "r²SCAN-D4": 9.05, "B2GP-PLYP-D3(BJ)": 9.35}, {"member": "Ti(OMe)4", "ωB97M-V": 8.85, "PBE0-D3(BJ)": 8.69, "r²SCAN-D4": 8.56, "B2GP-PLYP-D3(BJ)": 8.82, "CCSD(T)": 8.92}], "agreement": {"margin": 0.05, "all methods": {"on_each_member's_sign": {"agree": 3, "disagree": 0}, "on_each_pair's_order": {"agree": 3, "disagree": 0}}, "PBE0-D3(BJ) against ωB97M-V": {"on_each_member's_sign": {"agree": 3, "disagree": 0}, "on_each_pair's_order": {"agree": 3, "disagree": 0}, "mean_difference": -0.153, "mean_absolute_difference_as_percent_of_the_mean_size": 1.6, "mean_absolute_difference_in_changes_between_members_as_percent_of_their_mean_size": 2.3}, "r²SCAN-D4 against ωB97M-V": {"on_each_member's_sign": {"agree": 3, "disagree": 0}, "on_each_pair's_order": {"agree": 3, "disagree": 0}, "mean_difference": -0.31, "mean_absolute_difference_as_percent_of_the_mean_size": 3.2, "mean_absolute_difference_in_changes_between_members_as_percent_of_their_mean_size": 2.9}, "B2GP-PLYP-D3(BJ) against ωB97M-V": {"on_each_member's_sign": {"agree": 3, "disagree": 0}, "on_each_pair's_order": {"agree": 3, "disagree": 0}, "mean_difference": 0.01, "mean_absolute_difference_as_percent_of_the_mean_size": 0.3, "mean_absolute_difference_in_changes_between_members_as_percent_of_their_mean_size": 5.2}}}, {"quantity": "the adiabatic electron affinity, in eV", "methods_and_checks": ["Single points in PySCF, in a triple-zeta basis with diffuse functions (quadruple zeta for CCSD(T)), on ωB97X-D3(BJ) structures, with a shared spin–orbit shift and, unless the value is vertical, zero-point energy. A member may never have been made. Each ion has the lowest form that any start reached. Other isomers weren't searched for, and may lie lower. The check that follows covers only the members that are marked as within it. On 36 measured adiabatic electron affinities of transition metals' compounds (mostly oxides and carbonyls, with only two halides), ωB97M-V is off by a mean of 0.20 eV (9.8%), which passes the limit of 12% that was set beforehand, as do its trends."], "members": [{"member": "Ti(NCO)4", "ωB97M-V": 3.15, "PBE0-D3(BJ)": 2.86, "r²SCAN-D4": 2.47, "B2GP-PLYP-D3(BJ)": 2.81}, {"member": "Ti(NCO)(OMe)3", "ωB97M-V": 1.17, "PBE0-D3(BJ)": 0.97, "r²SCAN-D4": 0.64, "B2GP-PLYP-D3(BJ)": 0.82}, {"member": "Ti(OMe)4", "ωB97M-V": 0.5, "PBE0-D3(BJ)": 0.32, "r²SCAN-D4": 0.04, "B2GP-PLYP-D3(BJ)": 0.16, "CCSD(T)": 0.23}], "agreement": {"margin": 0.05, "all methods": {"on_each_member's_sign": {"agree": 2, "disagree": 0, "too_close_to_tell": 1}, "on_each_pair's_order": {"agree": 3, "disagree": 0}}, "PBE0-D3(BJ) against ωB97M-V": {"on_each_member's_sign": {"agree": 3, "disagree": 0}, "on_each_pair's_order": {"agree": 3, "disagree": 0}, "mean_difference": -0.223, "mean_absolute_difference_as_percent_of_the_mean_size": 13.9, "mean_absolute_difference_in_changes_between_members_as_percent_of_their_mean_size": 4.2}, "r²SCAN-D4 against ωB97M-V": {"on_each_member's_sign": {"agree": 2, "disagree": 0, "too_close_to_tell": 1}, "on_each_pair's_order": {"agree": 3, "disagree": 0}, "mean_difference": -0.557, "mean_absolute_difference_as_percent_of_the_mean_size": 34.6, "mean_absolute_difference_in_changes_between_members_as_percent_of_their_mean_size": 8.3}, "B2GP-PLYP-D3(BJ) against ωB97M-V": {"on_each_member's_sign": {"agree": 3, "disagree": 0}, "on_each_pair's_order": {"agree": 3, "disagree": 0}, "mean_difference": -0.343, "mean_absolute_difference_as_percent_of_the_mean_size": 21.4, "mean_absolute_difference_in_changes_between_members_as_percent_of_their_mean_size": 0.4}}}, {"quantity": "the peak of the total cross section for ionisation by electrons, in Å²", "methods_and_checks": ["The binary-encounter-Bethe (BEB) model, on PySCF's Hartree–Fock orbitals with its threshold moved to DFT's ionisation energy, or on G₀W₀'s levels from ωB97X-D3(BJ). Both have core potentials beyond Ne. On 1 measured peak cross section of a transition metal's compound, BEB on Hartree–Fock's levels is off by 0.30 Å² (2.0%), but that is too few to judge."], "members": [{"member": "Ti(NCO)4", "BEB on Hartree–Fock's levels": 18.3, "BEB on G₀W₀'s levels": 21.3}, {"member": "Ti(NCO)(OMe)3", "BEB on Hartree–Fock's levels": 19.5, "BEB on G₀W₀'s levels": 22.7}, {"member": "Ti(OMe)4", "BEB on Hartree–Fock's levels": 20.3, "BEB on G₀W₀'s levels": 23.5}], "agreement": {"BEB on G₀W₀'s levels against BEB on Hartree–Fock's levels": {"on_each_member's_sign": {"agree": 3, "disagree": 0}, "on_each_pair's_order": {"agree": 3, "disagree": 0}, "mean_difference": 3.13, "mean_absolute_difference_as_percent_of_the_mean_size": 16.2, "mean_absolute_difference_in_changes_between_members_as_percent_of_their_mean_size": 10.0}}}, {"quantity": "the mean static electronic polarisability, in Å³", "methods_and_checks": ["ωB97M-V without its VV10 term, in PySCF, with all electrons in x2c-TZVPPall and diffuse functions. The polarisability is the electronic part alone, from the dipole in small static fields. The check that follows covers only the members that are marked as within it. On 16 measured polarisabilities (of hydrides, halides, three metallocenes and OsO4), ωB97M-V is off by a mean of 0.31 Å³ (3.6%), which passes the limit of 6% that was set beforehand, as do its trends."], "members": [{"member": "Ti(NCO)4", "ωB97M-V": 21.1}, {"member": "Ti(NCO)(OMe)3", "ωB97M-V": 17.2}, {"member": "Ti(OMe)4", "ωB97M-V": 16.4}]}]}